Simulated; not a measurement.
{"series": "A free film of wurtzite (P6₃mc) AlN with (0001) faces, 10 layers of cations thick, in a 2×2 cell, at its crystal's own lattice", "what_changes": "what cancels the polarisation's bound charge", "about": "These values are gathered from the members' own records, and the series may have further members that aren't given here. A pair of members is compared in the methods that have both. The methods disagree on it if two put it in opposite orders, each by more than any stated margin, and it's otherwise too close to tell if one is within that margin. Signs are counted likewise. A percentage is null where the mean size is within the margin. Agreement between methods doesn't show that they're right.", "quantities": [{"quantity": "the film's gap, in eV", "methods_and_checks": [{"for": ["1 × (N³⁻ added on the polarisation's positive face and N³⁻ taken off on its negative one)"], "about": "Single points, in VASP unless another code is named, on r²SCAN+rVV10 structures that the learned potential PET-MAD searched, at 0 K with static nuclei. One-shot HSE06 is HSE06's energy and levels on r²SCAN+rVV10's orbitals, without self-consistency. The crystals' ionisation energies in HSE06, one-shot or self-consistent, against 9 from photoemission on oxides and GaN: 7% off on average (our mark is 10%), and 3 are too large in size; the changes between them are 71% off (mark 50%), and 24 of 27 go the right way. This missed our marks. A search with twice the effort, from another seed, found a lower form, by over 0.02 J/m², in 3 of 34 films with an ending or moved ions that keep their phase. The largest gain was 0.09 J/m², or 8% of their mean surface energy. The records give the forms so found, but a film with no such start may have missed as much. One-shot gaps are wider than self-consistent ones by 10% in TiO2, 32% in CeO2, and within 5% of them in our other compounds that had both."}, {"for": ["3 × (F⁻ added on the polarisation's positive face and H⁺ added on its negative one)", "3 × (OH⁻ added on the polarisation's positive face and H⁺ added on its negative one)"], "about": "Single points, in VASP unless another code is named, on r²SCAN+rVV10 structures that the learned potential PET-MAD searched, at 0 K with static nuclei. One-shot HSE06 is HSE06's energy and levels on r²SCAN+rVV10's orbitals, without self-consistency. The crystals' ionisation energies in HSE06, one-shot or self-consistent, against 9 from photoemission on oxides and GaN: 7% off on average (our mark is 10%), and 3 are too large in size; the changes between them are 71% off (mark 50%), and 24 of 27 go the right way. This missed our marks. A search with twice the effort, from another seed, found a lower form, by over 0.02 J/m², in 3 of 34 films with an ending or moved ions that keep their phase. The largest gain was 0.09 J/m², or 8% of their mean surface energy. The records give the forms so found, but a film with no such start may have missed as much. With hydrogen on the faces, the levels depend on which of several nearly tied arrangements is lowest. In 33 of our first 94 watered films with several forms, those within 0.1 eV of each other differed by over 0.5 eV in the vacuum's step, and by up to 1.9 eV, or 30% of an ionisation energy. One-shot gaps are wider than self-consistent ones by 10% in TiO2, 32% in CeO2, and within 5% of them in our other compounds that had both."}], "members": [{"member": "1 × (N³⁻ added on the polarisation's positive face and N³⁻ taken off on its negative one)", "note": "The gap of the film is closed in r²SCAN+rVV10, so electrons may have moved between its faces or into empty states. Its k-mesh is then too coarse, so its energies and the vacuum's step are unsure, and no band edge is given."}, {"member": "3 × (F⁻ added on the polarisation's positive face and H⁺ added on its negative one)", "r²SCAN+rVV10": 2.0, "one-shot HSE06": 2.6}, {"member": "3 × (OH⁻ added on the polarisation's positive face and H⁺ added on its negative one)", "r²SCAN+rVV10": 1.85, "one-shot HSE06": 2.46}], "agreement": {"margin": 0.05, "one-shot HSE06 against r²SCAN+rVV10": {"on_each_member's_sign": {"agree": 2, "disagree": 0}, "on_each_pair's_order": {"agree": 1, "disagree": 0}, "mean_difference": 0.605, "mean_absolute_difference_as_percent_of_the_mean_size": 31.4, "mean_absolute_difference_in_changes_between_members_as_percent_of_their_mean_size": 6.7}}}, {"quantity": "the crystal's ionisation energy through the film's faces, as their mean, in eV", "methods_and_checks": [{"for": ["1 × (N³⁻ added on the polarisation's positive face and N³⁻ taken off on its negative one)"], "about": "Single points, in VASP unless another code is named, on r²SCAN+rVV10 structures that the learned potential PET-MAD searched, at 0 K with static nuclei. One-shot HSE06 is HSE06's energy and levels on r²SCAN+rVV10's orbitals, without self-consistency. The crystals' ionisation energies in HSE06, one-shot or self-consistent, against 9 from photoemission on oxides and GaN: 7% off on average (our mark is 10%), and 3 are too large in size; the changes between them are 71% off (mark 50%), and 24 of 27 go the right way. This missed our marks. A search with twice the effort, from another seed, found a lower form, by over 0.02 J/m², in 3 of 34 films with an ending or moved ions that keep their phase. The largest gain was 0.09 J/m², or 8% of their mean surface energy. The records give the forms so found, but a film with no such start may have missed as much. One-shot gaps are wider than self-consistent ones by 10% in TiO2, 32% in CeO2, and within 5% of them in our other compounds that had both."}, {"for": ["3 × (F⁻ added on the polarisation's positive face and H⁺ added on its negative one)", "3 × (OH⁻ added on the polarisation's positive face and H⁺ added on its negative one)"], "about": "Single points, in VASP unless another code is named, on r²SCAN+rVV10 structures that the learned potential PET-MAD searched, at 0 K with static nuclei. One-shot HSE06 is HSE06's energy and levels on r²SCAN+rVV10's orbitals, without self-consistency. The crystals' ionisation energies in HSE06, one-shot or self-consistent, against 9 from photoemission on oxides and GaN: 7% off on average (our mark is 10%), and 3 are too large in size; the changes between them are 71% off (mark 50%), and 24 of 27 go the right way. This missed our marks. A search with twice the effort, from another seed, found a lower form, by over 0.02 J/m², in 3 of 34 films with an ending or moved ions that keep their phase. The largest gain was 0.09 J/m², or 8% of their mean surface energy. The records give the forms so found, but a film with no such start may have missed as much. With hydrogen on the faces, the levels depend on which of several nearly tied arrangements is lowest. In 33 of our first 94 watered films with several forms, those within 0.1 eV of each other differed by over 0.5 eV in the vacuum's step, and by up to 1.9 eV, or 30% of an ionisation energy. One-shot gaps are wider than self-consistent ones by 10% in TiO2, 32% in CeO2, and within 5% of them in our other compounds that had both."}], "members": [{"member": "1 × (N³⁻ added on the polarisation's positive face and N³⁻ taken off on its negative one)", "note": "The gap of the film is closed in r²SCAN+rVV10, so electrons may have moved between its faces or into empty states. Its k-mesh is then too coarse, so its energies and the vacuum's step are unsure, and no band edge is given."}, {"member": "3 × (F⁻ added on the polarisation's positive face and H⁺ added on its negative one)", "r²SCAN+rVV10": 6.95, "one-shot HSE06": 7.51}, {"member": "3 × (OH⁻ added on the polarisation's positive face and H⁺ added on its negative one)", "r²SCAN+rVV10": 5.06, "one-shot HSE06": 5.63}], "agreement": {"margin": 0.05, "one-shot HSE06 against r²SCAN+rVV10": {"on_each_member's_sign": {"agree": 2, "disagree": 0}, "on_each_pair's_order": {"agree": 1, "disagree": 0}, "mean_difference": 0.565, "mean_absolute_difference_as_percent_of_the_mean_size": 9.4, "mean_absolute_difference_in_changes_between_members_as_percent_of_their_mean_size": 0.5}}}, {"quantity": "the mean surface stress, in N/m", "methods_and_checks": ["Single points, in VASP unless another code is named, on r²SCAN+rVV10 structures that the learned potential PET-MAD searched, at 0 K with static nuclei. One-shot HSE06 is HSE06's energy and levels on r²SCAN+rVV10's orbitals, without self-consistency. It hasn't been checked against measurements. A search with twice the effort, from another seed, found a lower form, by over 0.02 J/m², in 3 of 34 films with an ending or moved ions that keep their phase. The largest gain was 0.09 J/m², or 8% of their mean surface energy. The records give the forms so found, but a film with no such start may have missed as much."], "members": [{"member": "1 × (N³⁻ added on the polarisation's positive face and N³⁻ taken off on its negative one)", "note": "The gap of the film is closed in r²SCAN+rVV10, so electrons may have moved between its faces or into empty states. Its k-mesh is then too coarse, so its energies and the vacuum's step are unsure, and no band edge is given.", "r²SCAN+rVV10": -0.84}, {"member": "3 × (F⁻ added on the polarisation's positive face and H⁺ added on its negative one)", "r²SCAN+rVV10": 1.63}, {"member": "3 × (OH⁻ added on the polarisation's positive face and H⁺ added on its negative one)", "r²SCAN+rVV10": 3.34}]}, {"quantity": "the vacuum's level beside the polarisation's negative face, over that beside its positive one, in eV", "methods_and_checks": [{"for": ["1 × (N³⁻ added on the polarisation's positive face and N³⁻ taken off on its negative one)"], "about": "Single points, in VASP unless another code is named, on r²SCAN+rVV10 structures that the learned potential PET-MAD searched, at 0 K with static nuclei. One-shot HSE06 is HSE06's energy and levels on r²SCAN+rVV10's orbitals, without self-consistency. It hasn't been checked against measurements. A search with twice the effort, from another seed, found a lower form, by over 0.02 J/m², in 3 of 34 films with an ending or moved ions that keep their phase. The largest gain was 0.09 J/m², or 8% of their mean surface energy. The records give the forms so found, but a film with no such start may have missed as much."}, {"for": ["3 × (F⁻ added on the polarisation's positive face and H⁺ added on its negative one)", "3 × (OH⁻ added on the polarisation's positive face and H⁺ added on its negative one)"], "about": "Single points, in VASP unless another code is named, on r²SCAN+rVV10 structures that the learned potential PET-MAD searched, at 0 K with static nuclei. One-shot HSE06 is HSE06's energy and levels on r²SCAN+rVV10's orbitals, without self-consistency. It hasn't been checked against measurements. A search with twice the effort, from another seed, found a lower form, by over 0.02 J/m², in 3 of 34 films with an ending or moved ions that keep their phase. The largest gain was 0.09 J/m², or 8% of their mean surface energy. The records give the forms so found, but a film with no such start may have missed as much. With hydrogen on the faces, the levels depend on which of several nearly tied arrangements is lowest. In 33 of our first 94 watered films with several forms, those within 0.1 eV of each other differed by over 0.5 eV in the vacuum's step, and by up to 1.9 eV, or 30% of an ionisation energy."}], "members": [{"member": "1 × (N³⁻ added on the polarisation's positive face and N³⁻ taken off on its negative one)", "note": "The gap of the film is closed in r²SCAN+rVV10, so electrons may have moved between its faces or into empty states. Its k-mesh is then too coarse, so its energies and the vacuum's step are unsure, and no band edge is given.", "r²SCAN+rVV10": 0.28, "r²SCAN": 0.3, "PBEsol": 0.18, "LDA": 0.26}, {"member": "3 × (F⁻ added on the polarisation's positive face and H⁺ added on its negative one)", "r²SCAN+rVV10": -6.5, "r²SCAN": -6.52, "PBEsol": -6.34, "LDA": -6.38}, {"member": "3 × (OH⁻ added on the polarisation's positive face and H⁺ added on its negative one)", "r²SCAN+rVV10": -2.73, "r²SCAN": -2.74, "PBEsol": -2.64, "LDA": -2.62}], "agreement": {"margin": 0.05, "all methods": {"on_each_member's_sign": {"agree": 3, "disagree": 0}, "on_each_pair's_order": {"agree": 3, "disagree": 0}}, "r²SCAN against r²SCAN+rVV10": {"on_each_member's_sign": {"agree": 3, "disagree": 0}, "on_each_pair's_order": {"agree": 3, "disagree": 0}, "mean_difference": -0.00333, "mean_absolute_difference_as_percent_of_the_mean_size": 0.5, "mean_absolute_difference_in_changes_between_members_as_percent_of_their_mean_size": 0.6}, "PBEsol against r²SCAN+rVV10": {"on_each_member's_sign": {"agree": 3, "disagree": 0}, "on_each_pair's_order": {"agree": 3, "disagree": 0}, "mean_difference": 0.05, "mean_absolute_difference_as_percent_of_the_mean_size": 3.7, "mean_absolute_difference_in_changes_between_members_as_percent_of_their_mean_size": 3.8}, "LDA against r²SCAN+rVV10": {"on_each_member's_sign": {"agree": 3, "disagree": 0}, "on_each_pair's_order": {"agree": 3, "disagree": 0}, "mean_difference": 0.07, "mean_absolute_difference_as_percent_of_the_mean_size": 2.6, "mean_absolute_difference_in_changes_between_members_as_percent_of_their_mean_size": 2.1}}}, {"quantity": "the polar shift in the film's middle, as a percentage of the crystal's", "methods_and_checks": [{"for": ["1 × (N³⁻ added on the polarisation's positive face and N³⁻ taken off on its negative one)"], "about": "Single points, in VASP unless another code is named, on r²SCAN+rVV10 structures that the learned potential PET-MAD searched, at 0 K with static nuclei. One-shot HSE06 is HSE06's energy and levels on r²SCAN+rVV10's orbitals, without self-consistency. It hasn't been checked against measurements. A search with twice the effort, from another seed, found a lower form, by over 0.02 J/m², in 3 of 34 films with an ending or moved ions that keep their phase. The largest gain was 0.09 J/m², or 8% of their mean surface energy. The records give the forms so found, but a film with no such start may have missed as much."}, {"for": ["3 × (F⁻ added on the polarisation's positive face and H⁺ added on its negative one)", "3 × (OH⁻ added on the polarisation's positive face and H⁺ added on its negative one)"], "about": "Single points, in VASP unless another code is named, on r²SCAN+rVV10 structures that the learned potential PET-MAD searched, at 0 K with static nuclei. One-shot HSE06 is HSE06's energy and levels on r²SCAN+rVV10's orbitals, without self-consistency. It hasn't been checked against measurements. A search with twice the effort, from another seed, found a lower form, by over 0.02 J/m², in 3 of 34 films with an ending or moved ions that keep their phase. The largest gain was 0.09 J/m², or 8% of their mean surface energy. The records give the forms so found, but a film with no such start may have missed as much. With hydrogen on the faces, the levels depend on which of several nearly tied arrangements is lowest. In 33 of our first 94 watered films with several forms, those within 0.1 eV of each other differed by over 0.5 eV in the vacuum's step, and by up to 1.9 eV, or 30% of an ionisation energy."}], "members": [{"member": "1 × (N³⁻ added on the polarisation's positive face and N³⁻ taken off on its negative one)", "note": "The gap of the film is closed in r²SCAN+rVV10, so electrons may have moved between its faces or into empty states. Its k-mesh is then too coarse, so its energies and the vacuum's step are unsure, and no band edge is given.", "r²SCAN+rVV10": 99.0}, {"member": "3 × (F⁻ added on the polarisation's positive face and H⁺ added on its negative one)", "r²SCAN+rVV10": 105.0}, {"member": "3 × (OH⁻ added on the polarisation's positive face and H⁺ added on its negative one)", "r²SCAN+rVV10": 105.0}]}]}